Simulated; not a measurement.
{"compound": "Ga2(C6H15OSi)4H2", "formula": "C24H62Ga2O4Si4", "g_per_mol": 666.5, "ligands_with_charges_guessed_from_their_bond_lengths": {"C6H15OSi": "CC(C)(C)[Si](C)(C)[O-], bound 2 by 1 O, 2 by 1 O to 2 metal atoms in the start", "H": "[H-], bound by 1 H in the start"}, "crystal": "This packing is hypothetical. The start is the measured structure of Al2(C6H15OSi)4H2 (at 293 K, Veith et al., 2006, doi:10.1021/om0508637; COD 4074757), with its Al replaced by Ga. A real crystal of the compound, if there is one, may pack or join in another way, which would probably make it less volatile. As it's used here, it's in Pbcn and is made of molecules, with 4 C24H62Ga2O4Si4 in a primitive cell.", "method": "Plane-wave PAW DFT in VASP 6.6.1, at 520 eV, without spin–orbit coupling. rev-vdW-DF2 relaxed the crystal, with its cell and in its starting symmetry unless a mode at Γ proved clearly unstable, and the free molecule. r²SCAN-D4, r²SCAN+rVV10 and, in all but the dearest crystals, PBE0-D4 are single points on those structures. The compound is taken to stay this crystal and to evaporate whole: melting, other crystal forms, the loss of a ligand and decomposition weren't calculated, so a value doesn't show that it can be sublimed. Each molecule is in a cube that keeps it over 9 Å from its images, with a dipole correction. The crystal's k-mesh is 2×1×1 for its energies, in a primitive cell of 10.3×15.9×22.1 Å, and repeats over at least 10.5 Å for its relaxation. PBE0's exact exchange is cut off at 7 Å in both phases. No other size of molecule was tried in the vapour. Its vibrations weren't calculated, so it has no vapour pressure, and the crystal's stability is untested.", "known_errors": ["In a check against measurements, rev-vdW-DF2 met our marks for enthalpies and temperatures, but missed our mark for changes between like compounds. They're mostly halides, carbonyls, cyclopentadienyls and β-diketonates, with no amide or alkoxide. Some vibrations, single points and gases' shapes were redone after its first scores.", "On 69 measured crystals the enthalpy's mean error was 13% in rev-vdW-DF2, 13% in r²SCAN-D4, 19% in r²SCAN+rVV10 and 11% in PBE0-D4, with biases of +8%, +3%, +17% and +3%. Part of that is the measurements', as two of one compound differ by 13% on average, in the 39 that have several. In rev-vdW-DF2 the change between 92 like pairs was off by 14 kJ/mol (81% of its mean size), with the right sign in 40 of the 53 changes of 10 kJ/mol or more.", "On 29, the kelvins at which a measured pressure is reached were off by 8%, 12%, 8% and 12%, in that order of methods, and the pressures by a mean 1.0, 1.6, 1.0 and 1.7 powers of ten. For the 16 metal-organics, hypothetical packings included, log10 of the calculated pressure over the measured one averaged +1.2, +1.9, +0.1 and +2.4, and 9 M(acac)3's entropies of sublimation were 12 to 20% too high, which r²SCAN+rVV10's high enthalpies offset.", "Hypothetical packings were off by 24% in 25 enthalpies and 15% in 6 temperatures, in rev-vdW-DF2. The worst temperature, ZrBr4's, was off by -44%.", "A second DFT program, our DFT code, repeated 44 early crystals' static energies on the same structures. It differed by a mean 1.5% in r²SCAN+rVV10, but was always lower in rev-vdW-DF2: by 4 to 7% for compounds with carbon, and by up to 18% for halides.", "In small crystals, 680 eV (six tested) or finer grids (five) moved the static energies by 0.6% at most. Another 3 Å on the least vacuum and the mesh's least repeat (eleven) moved them by up to 0.3%, or 2% in SbI3. A larger cell for the vibrations moved six crystals' entropies by up to 1.6%, and their lowest optical modes by up to 7%, but in 39 whose first cell had forces of over 0.04 eV/Å it moved the entropy by up to 6%, and in 17 of those a low mode by 10 to 58%. ", "For a random 30 early molecules of over 35 atoms, a longer search of the gas's shapes, from another seed, gained at most 0.6 kJ/mol (0.3% of the static energy). "], "spin": {"net_unpaired_electrons": "0", "about": "No other spin of the crystal's own molecule was calculated. The monomer's spin was chosen separately."}, "sublimation": [{"change": "Ga2(C6H15OSi)4H2, crystal → Ga2(C6H15OSi)4H2, gas", "static_energy_kJ_per_mol": {"rev-vdW-DF2": 158.8, "r²SCAN-D4": 138.3, "r²SCAN+rVV10": 157.9, "PBE0-D4": 135.5, "range": "23.3 kJ/mol, 16% of their mean size"}, "enthalpy_at_298_K_kJ_per_mol_guessed_as_2RT_less": {"rev-vdW-DF2": 153.9, "r²SCAN-D4": 133.4, "r²SCAN+rVV10": 153.0, "PBE0-D4": 130.5, "range": "23.4 kJ/mol, 16% of their mean size"}}, {"change": "1/2 Ga2(C6H15OSi)4H2, crystal → GaC12H31O2Si2 (the monomer), gas", "static_energy_kJ_per_mol": {"rev-vdW-DF2": 177.5, "r²SCAN-D4": 181.1, "r²SCAN+rVV10": 192.6, "PBE0-D4": 179.8, "range": "15.1 kJ/mol, 8% of their mean size"}, "enthalpy_at_298_K_kJ_per_mol_guessed_as_2RT_less": {"rev-vdW-DF2": 172.6, "r²SCAN-D4": 176.1, "r²SCAN+rVV10": 187.7, "PBE0-D4": 174.8, "range": "15.1 kJ/mol, 8% of their mean size"}}], "parts_of_the_first_static_energy_kJ_per_mol": {"parting_the_rigid_molecules_in_rev-vdW-DF2": 170.1, "their_relaxing_in_the_gas_in_rev-vdW-DF2": -11.2, "the_D4_term_of_r²SCAN-D4": 107.5, "the_D4_term_of_PBE0-D4": 162.8}, "in_rev-vdW-DF2": {"mean_bonds_Å": {"relaxed_crystal": {"Ga–O": 1.896}, "gas": {"Ga–O": 1.896}}, "crystal": {"density_g_per_cm3": 1.224, "short_contacts_between_molecules_Å": {"C···C": 3.43, "C···H": 2.88, "H···H": 2.33}, "space_group": "Pbcn", "hall_symbol": "-P 2n 2ab", "cell_Å_and_degrees": [10.313, 15.901, 22.061, 90.0, 90.0, 90.0], "fractional_sites": "Ga 0.5983 0.8239 0.2974; Si 0.7036 0.0151 0.3391; Si 0.7126 0.8280 0.1601; O 0.6263 0.9332 0.3122; O 0.5886 0.8126 0.2093; C 0.8643 0.9165 0.4156; C 0.6579 0.9709 0.4613; C 0.8438 0.0686 0.4425; C 0.8266 0.7504 0.0595; C 0.6836 0.6591 0.1238; C 0.5853 0.7673 0.0546; C 0.8419 0.0445 0.2878; C 0.5855 0.1053 0.3430; C 0.7704 0.9916 0.4182; C 0.8634 0.8120 0.2058; C 0.7036 0.9381 0.1305; C 0.7002 0.7475 0.0967; H 0.8164 0.8587 0.3992; H 0.9033 0.9030 0.4613; H 0.9479 0.9294 0.3857; H 0.6946 0.9563 0.5072; H 0.6019 0.9159 0.4455; H 0.5901 0.0242 0.4657; H 0.7809 0.1247 0.4455; H 0.9280 0.0849 0.4141; H 0.8808 0.0557 0.4888; H 0.9112 0.7303 0.0864; H 0.8466 0.8138 0.0415; H 0.8191 0.7075 0.0201; H 0.7667 0.6416 0.1527; H 0.6772 0.6117 0.0872; H 0.5949 0.6540 0.1515; H 0.4914 0.7658 0.0787; H 0.5796 0.7200 0.0180; H 0.5952 0.8295 0.0329; H 0.8078 0.0551 0.2410; H 0.8897 0.1029 0.3028; H 0.9166 0.9950 0.2861; H 0.5464 0.1180 0.2973; H 0.6316 0.1636 0.3594; H 0.5028 0.0907 0.3728; H 0.8678 0.7488 0.2262; H 0.8693 0.8586 0.2428; H 0.9509 0.8199 0.1776; H 0.6164 0.9486 0.1027; H 0.7893 0.9537 0.1028; H 0.6996 0.9824 0.1689; H 0.6688 0.7517 0.3305"}, "gas": {"Ga2(C6H15OSi)4H2": {"search": "The learned potential OrbMol-v2 relaxed 40 shaken starts, with any groups turned, and no other isomer tried. DFT relaxed the shape that it has in the crystal's start, and the potential's lowest. The second ended lower, by 7.4 kJ/mol.", "ligand_atoms_at_bonding_distance": "Ga has 1 H and 3 O (×2)", "dipole_D": 1.63, "structure_Å": "Ga 1.211 -0.938 -1.170; Ga -0.906 1.043 -0.829; Si 2.226 -2.647 1.511; Si -2.304 1.580 2.122; Si 2.229 2.135 -0.518; Si -1.957 -1.974 -1.328; O 1.421 -1.717 0.425; O -1.396 0.968 0.894; O 1.037 0.982 -0.849; O -0.720 -0.818 -1.382; C 0.303 -1.905 3.427; C 2.346 -0.478 3.308; C 2.483 -2.763 4.341; C -4.102 3.679 2.735; C -4.320 2.677 0.451; C -2.388 4.180 0.981; C 3.671 4.154 -1.846; C 2.695 2.349 -3.293; C 1.205 4.098 -2.290; C -2.816 -4.206 -2.799; C -1.371 -2.565 -4.032; C -0.363 -4.100 -2.319; C 1.640 -4.433 1.388; C 4.081 -2.632 1.179; C -3.457 0.224 2.734; C -1.160 2.071 3.533; C 1.829 -1.924 3.233; C -3.323 3.095 1.544; C 3.796 1.185 -0.125; C 1.670 3.132 0.964; C -3.547 -1.034 -1.665; C -2.014 -2.750 0.370; C 2.456 3.233 -2.057; C -1.603 -3.265 -2.682; H -0.190 -1.305 2.644; H 0.049 -1.460 4.409; H -0.131 -2.919 3.405; H 2.090 -0.029 4.287; H 1.885 0.147 2.525; H 3.442 -0.422 3.198; H 3.581 -2.792 4.244; H 2.115 -3.802 4.341; H 2.253 -2.332 5.334; H -4.799 2.945 3.172; H -4.702 4.549 2.409; H -3.429 4.025 3.537; H -5.034 1.919 0.814; H -4.910 3.551 0.115; H -3.812 2.267 -0.438; H -1.826 3.824 0.102; H -1.661 4.527 1.733; H -2.975 5.061 0.658; H 4.606 3.584 -1.725; H 3.551 4.803 -0.963; H 3.800 4.815 -2.723; H 3.593 1.719 -3.184; H 2.843 2.980 -4.189; H 1.838 1.685 -3.492; H 0.304 3.486 -2.457; H 1.344 4.728 -3.188; H 1.007 4.774 -1.442; H -3.029 -4.727 -1.851; H -2.618 -4.982 -3.562; H -3.728 -3.669 -3.106; H -2.247 -1.974 -4.345; H -1.180 -3.316 -4.821; H -0.502 -1.888 -3.999; H 0.550 -3.486 -2.241; H -0.174 -4.855 -3.105; H -0.490 -4.637 -1.366; H 1.789 -4.811 0.363; H 2.207 -5.089 2.068; H 0.572 -4.541 1.633; H 4.286 -3.008 0.163; H 4.619 -3.285 1.885; H 4.517 -1.624 1.255; H -2.867 -0.625 3.117; H -4.103 0.574 3.555; H -4.109 -0.157 1.931; H -0.495 1.228 3.780; H -1.727 2.328 4.442; H -0.525 2.933 3.275; H 4.143 0.573 -0.974; H 3.625 0.514 0.730; H 4.614 1.871 0.146; H 0.705 3.633 0.788; H 2.409 3.909 1.221; H 1.549 2.476 1.840; H -3.537 -0.526 -2.642; H -3.720 -0.273 -0.886; H -4.414 -1.715 -1.647; H -1.051 -3.214 0.627; H -2.804 -3.516 0.440; H -2.220 -1.975 1.124; H 2.019 -1.272 -2.441; H -1.539 1.964 -1.893"}, "GaC12H31O2Si2 (the monomer)": {"search": "The learned potential OrbMol-v2 relaxed 56 shaken starts, with its groups turned and its ligands swung about the metal. DFT relaxed the shape that it has in the crystal's start, and the potential's lowest. They ended within 0.3 kJ/mol.", "net_unpaired_electrons": 0, "ligand_atoms_at_bonding_distance": "Ga has 1 H and 2 O", "dipole_D": 1.15, "structure_Å": "Ga 0.399 -0.909 -1.379; Si 1.762 -1.480 1.480; Si -0.706 2.080 -1.608; O 1.037 -0.618 0.260; O -0.314 0.542 -2.113; C -0.775 -2.393 2.318; C 0.089 -0.323 3.433; C 1.072 -2.560 4.006; C -2.884 3.433 -0.403; C -3.460 1.584 -2.001; C -2.552 1.044 0.269; C 2.351 -3.152 0.846; C 3.236 -0.478 2.067; C -0.619 3.178 -3.128; C 0.508 2.695 -0.313; C 0.481 -1.702 2.875; C -2.481 2.035 -0.904; H 0.457 -2.244 -2.135; H -1.247 -1.795 1.522; H -1.525 -2.525 3.120; H -0.552 -3.393 1.911; H -0.694 -0.432 4.206; H -0.310 0.334 2.644; H 0.945 0.189 3.901; H 1.980 -2.106 4.437; H 1.330 -3.575 3.662; H 0.338 -2.667 4.826; H -2.852 4.184 -1.209; H -2.231 3.782 0.413; H -3.919 3.414 -0.013; H -3.491 2.297 -2.840; H -4.485 1.511 -1.591; H -3.189 0.596 -2.406; H -2.296 0.018 -0.048; H -3.577 1.010 0.682; H -1.871 1.322 1.090; H 3.044 -3.021 -0.001; H 2.893 -3.707 1.629; H 1.520 -3.788 0.502; H 3.985 -0.395 1.264; H 3.729 -0.940 2.937; H 2.935 0.544 2.348; H -1.274 2.807 -3.931; H 0.411 3.199 -3.520; H -0.910 4.215 -2.900; H 0.501 2.061 0.586; H 0.284 3.732 -0.013; H 1.534 2.681 -0.716"}}}, "run_times": ["r²SCAN single point on a molecule, to choose its spin, in VASP (96 atoms): 99 s on 32 vCPUs (Intel Xeon).", "rev-vdW-DF2 relaxation of a crystal and its cell in VASP (384 atoms): 4,735 s on 32 vCPUs (AMD EPYC).", "single points on a crystal, up to r²SCAN+rVV10, in VASP (384 atoms): 2,314 s on 32 vCPUs (AMD EPYC).", "single points on a crystal, up to PBE0, in VASP (384 atoms): 11,552 s on 32 vCPUs (AMD EPYC).", "rev-vdW-DF2 single point on a molecule in its crystal's shape, in VASP (96 atoms): 269 s on 32 vCPUs (Intel Xeon).", "a search of a molecule's shapes, with the learned potential OrbMol-v2, 3 runs (48 to 96 atoms): 288 to 360 s each on 8 vCPUs (AMD EPYC, Intel Xeon).", "rev-vdW-DF2 relaxation of a molecule in VASP, 2 runs (96 atoms): 1,254 to 2,519 s each on 32 vCPUs (AMD EPYC).", "single points on a molecule, up to r²SCAN+rVV10, in VASP (96 atoms): 1,132 s on 32 vCPUs (AMD EPYC).", "single points on a molecule, up to PBE0, in VASP (96 atoms): 1,656 s on 32 vCPUs (AMD EPYC).", "r²SCAN single point on a molecule, to choose its spin, in VASP (48 atoms): 80 s on 16 vCPUs (Intel Xeon).", "rev-vdW-DF2 relaxation of a molecule in VASP, 2 runs (48 atoms): 797 to 1,194 s each on 16 vCPUs (AMD EPYC, Intel Xeon).", "single points on a molecule, up to r²SCAN+rVV10, in VASP (48 atoms): 587 s on 16 vCPUs (AMD EPYC).", "single points on a molecule, up to PBE0, in VASP (48 atoms): 593 s on 16 vCPUs (AMD EPYC)."]}